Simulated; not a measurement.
{"material": "amorphous SiO₂/largely crystalline HfO₂ with an oxide layer of 75% V and 25% Y", "family": "dipole layers between amorphous silica and largely crystalline hafnia", "design": {"dopant": "V", "codopant": "Y", "share": 25}, "added_cations_1e14_per_cm2": {"V": 5.44, "Y": 1.81}, "method": "Learned potentials made this structure. NEP89 quenched the two films, and PET-MAD relaxed them, and then, with every mass set to 25 u, melted the middle of the stack at 5000 K, held it at 3200 K for 4.5 ps, cooled it to 1400 K in 9 ps and then to 100 K, and relaxed it. r²SCAN at 500 eV (PAW, Γ point, dipole correction) then relaxed it for up to 12 steps, towards 0.12 eV/Å. Atoms tagged 0 stayed where the potentials put them, and those tagged 2 moved as one body. The undoped stacks' and crystalline oxides' values were calculated beforehand in the DFT code, with the same PAW files. A threshold shift is the vacuum step of a blank, which is the same stack with a layer of HfO₂, less this stack's.", "check_against_measurements": "This method missed its check: for six elements, differences between mean shifts were 0.32 V off, where 0.25 was allowed and predicting no change gives 0.44. That supports a large change's direction, and not its size. The other quantities are unchecked. No measured shift was compared for V. Measured with Y alone, in other stacks: −0.14 V for 0.1 nm of its oxide, and −0.22 V for 0.7 nm (Zheng et al., IEEE Transactions on Electron Devices, 2022).", "limits": "There is no silicon channel, gate metal or fixed charge, and the layer was put at the interface by hand. The potentials have no explicit long-range electrostatics. PET-MAD's energies favour large dipoles more than r²SCAN's do, so it probably exaggerates differences between layers. The slab's free faces can set its gap. The melt's height is fixed by an assumed volume for each oxide, which the added thickness mostly repeats.", "note": "This is one small glass. Its step scatters from glass to glass by 0.6 to 1.2 V, depending on the layer, so only the mean of many is a prediction. A state's shares are as the DFT code divides it among the atoms, and another division would give other shares.", "zero_of_the_shifts": "The blank only adds HfO₂ to HfO₂, which should shift nothing, yet its vacuum step lies 0.26 ± 0.05 V from that of the stack with no layer, for an unknown cause. So the zero of these shifts is unsure by about that much, and those from the blank were mostly more negative than the measured ones.", "threshold_shift_of_all_cells_V": {"mean": -0.318, "standard_error": 0.074, "cells": 126, "mean_from_the_stack_with_no_layer": -0.05}, "r2SCAN": {"vacuum_step_hafnia_less_silica_eV": -1.292, "slab_gap_eV": 1.571, "highest_filled_state_shares": {"Si": 0.0, "O": 0.94, "Hf": 0.05, "V": 0.0, "Y": 0.0}, "lowest_empty_state_shares": {"Si": 0.02, "O": 0.27, "Hf": 0.0, "V": 0.71, "Y": 0.0}, "threshold_shift_V": -0.79, "largest_force_left_eV_per_angstrom": 0.101, "dopants": {"V": {"effective_coordination_number": 3.76, "oxygen_bond_angstrom": 1.702, "share_of_its_oxygens_on_Si": 0.43, "share_of_its_oxygens_on_Hf": 0.22}, "Y": {"effective_coordination_number": 4.92, "oxygen_bond_angstrom": 2.23, "share_of_its_oxygens_on_Si": 0.18, "share_of_its_oxygens_on_Hf": 0.36}}, "Si_O_Si_bridges": 41, "oxygens_on_one_Si": 15, "O_O_bonds": 0}, "structure_from_the_learned_potentials": {"cell_angstrom": [10.5, 10.5, 30.0], "elements": "Si Si Si O O Si O Si O O O O O Si O Si O Si O O O Si O O Si O O O O O Si Si Si O Si Si O Si O O O O Si O Si O O O O O Si Si O O O Si Si O O O Si O O Si O O O O O O O O Hf O O O Hf O O O O O O O O O O O Hf Hf O O O O Hf O Hf Hf Hf Hf Hf O O O O Hf O Hf O Hf Hf O O O O Hf O O Hf O Hf Hf Hf O O Hf Hf O Hf Hf O O O O Hf O O O O O O O O O O O V Y V O O O O O O O V O V O O O V O O O Y O O V", "tags": "10000010011110101010001000001111110011000001101000111111111011110110100012221221221222211111122111212121121212221121112221122111221221211122122111111111111111111111111111", "positions_angstrom": [[3.37, 6.391, 11.942], [4.351, 6.326, 8.913], [2.448, 8.462, 8.064], [2.838, 4.144, 6.224], [7.627, 9.33, 5.366], [5.653, 1.527, 7.813], [5.202, 0.727, 9.12], [7.677, 0.293, 6.061], [6.146, 0.677, 6.494], [1.594, 2.211, 12.265], [4.503, 3.418, 16.062], [3.816, 6.317, 10.407], [2.964, 7.844, 12.411], [7.079, 5.138, 6.166], [8.223, 6.126, 18.132], [1.261, 4.443, 6.474], [1.578, 3.884, 10.551], [0.442, 7.311, 6.415], [4.392, 9.465, 10.908], [1.574, 8.473, 6.681], [0.241, 3.421, 5.673], [9.214, 2.897, 5.989], [8.014, 6.475, 10.008], [8.537, 1.519, 5.33], [8.112, 7.9, 5.996], [5.745, 7.101, 8.754], [7.882, 7.853, 7.617], [10.353, 6.924, 7.865], [0.594, 0.021, 11.109], [1.52, 5.463, 15.749], [0.081, 7.603, 9.36], [8.142, 5.581, 16.62], [8.274, 5.14, 10.899], [0.393, 6.236, 10.178], [7.291, 6.694, 8.606], [4.309, 4.074, 6.902], [4.532, 0.93, 14.849], [1.153, 4.198, 14.791], [3.362, 9.729, 8.412], [4.557, 2.524, 7.215], [8.149, 4.062, 5.605], [8.451, 0.153, 7.478], [8.473, 1.536, 8.347], [9.549, 8.737, 9.941], [3.939, 10.469, 9.713], [7.405, 5.312, 7.758], [1.466, 8.427, 9.335], [3.285, 7.091, 7.978], [7.002, 2.208, 8.417], [9.685, 7.836, 5.562], [3.763, 9.243, 12.4], [9.581, 10.224, 10.662], [0.553, 10.373, 18.731], [2.208, 5.391, 12.319], [9.424, 4.234, 10.177], [8.489, 0.186, 13.54], [1.893, 0.81, 11.584], [9.066, 0.981, 9.754], [8.702, 10.2, 12.005], [4.376, 4.826, 8.337], [2.266, 3.718, 12.099], [6.791, 4.381, 11.072], [2.708, 10.425, 12.69], [0.491, 4.662, 9.675], [0.984, 4.418, 8.093], [2.864, 1.012, 10.297], [2.39, 3.674, 13.913], [9.368, 2.627, 7.587], [8.815, 9.565, 14.613], [7.318, 6.586, 5.432], [1.026, 5.926, 5.836], [5.529, 4.662, 5.977], [1.286, 10.0, 20.575], [3.864, 6.384, 22.848], [6.352, 1.137, 24.607], [3.864, 9.883, 22.849], [6.577, 2.818, 20.488], [6.394, 6.384, 22.65], [1.147, 6.38, 22.671], [5.237, 4.664, 21.029], [6.351, 4.635, 24.604], [3.552, 1.13, 24.668], [8.152, 9.879, 18.835], [8.791, 8.131, 24.67], [1.106, 4.63, 24.627], [6.352, 8.14, 24.6], [9.121, 2.877, 22.855], [7.953, 2.805, 18.876], [6.837, 9.717, 20.454], [4.128, 8.073, 19.059], [5.295, 8.114, 20.976], [10.28, 4.646, 14.034], [2.734, 8.696, 17.624], [6.393, 9.89, 22.646], [2.403, 6.381, 24.25], [9.177, 1.608, 13.964], [1.208, 6.314, 20.575], [9.163, 1.088, 19.145], [10.239, 1.128, 23.15], [9.25, 2.35, 15.784], [7.644, 9.882, 24.235], [0.589, 5.738, 18.619], [1.148, 9.882, 22.669], [10.485, 2.845, 18.972], [3.114, 9.566, 20.045], [2.403, 2.879, 24.25], [7.765, 1.094, 20.682], [10.236, 4.628, 23.153], [7.859, 8.0, 20.667], [7.644, 6.381, 24.237], [2.403, 9.881, 24.251], [9.121, 9.879, 22.853], [6.298, 9.573, 15.968], [5.004, 2.92, 19.134], [6.396, 2.88, 22.647], [1.195, 2.884, 20.562], [2.451, 3.833, 17.88], [5.301, 1.154, 21.028], [7.644, 2.878, 24.236], [3.551, 8.131, 24.666], [4.982, 4.633, 23.131], [4.104, 4.748, 19.344], [6.692, 6.465, 20.586], [1.148, 2.875, 22.668], [3.867, 2.882, 22.851], [9.174, 4.452, 19.076], [4.082, 0.847, 19.363], [0.412, 8.147, 20.907], [4.982, 8.135, 23.129], [4.984, 1.133, 23.13], [3.287, 6.176, 17.794], [1.107, 8.132, 24.627], [8.79, 4.628, 24.668], [10.386, 4.661, 20.952], [10.237, 8.131, 23.152], [7.752, 4.689, 20.505], [10.425, 1.093, 20.989], [5.41, 9.766, 18.954], [1.108, 1.132, 24.627], [8.794, 1.127, 24.669], [9.083, 4.249, 16.744], [9.121, 6.38, 22.858], [3.55, 4.632, 24.665], [5.431, 6.368, 18.998], [2.469, 4.431, 20.487], [7.114, 2.499, 15.857], [1.889, 5.327, 17.457], [2.775, 1.78, 15.805], [5.996, 3.669, 15.485], [8.513, 5.734, 12.402], [1.425, 0.012, 15.9], [4.819, 5.87, 12.657], [9.184, 0.892, 17.013], [6.867, 0.531, 13.587], [6.617, 5.169, 16.154], [3.008, 6.854, 20.175], [9.458, 6.205, 13.827], [3.978, 3.528, 11.77], [5.428, 4.327, 12.211], [3.26, 1.096, 17.67], [4.897, 9.07, 13.525], [10.494, 7.308, 13.468], [1.28, 9.531, 17.244], [0.06, 8.438, 16.931], [0.736, 2.907, 15.694], [8.64, 6.609, 15.436], [8.47, 9.206, 16.676], [6.014, 3.69, 13.656], [2.466, 1.396, 20.492], [5.675, 10.264, 14.586]]}, "structure_after_r2SCAN": {"cell_angstrom": [10.5, 10.5, 30.0], "elements": "Si Si Si O O Si O Si O O O O O Si O Si O Si O O O Si O O Si O O O O O Si Si Si O Si Si O Si O O O O Si O Si O O O O O Si Si O O O Si Si O O O Si O O Si O O O O O O O O Hf O O O Hf O O O O O O O O O O O Hf Hf O O O O Hf O Hf Hf Hf Hf Hf O O O O Hf O Hf O Hf Hf O O O O Hf O O Hf O Hf Hf Hf O O Hf Hf O Hf Hf O O O O Hf O O O O O O O O O O O V Y V O O O O O O O V O V O O O V O O O Y O O V", "tags": "10000010011110101010001000001111110011000001101000111111111011110110100012221221221222211111122111212121121212221121112221122111221221211122122111111111111111111111111111", "positions_angstrom": [[3.414, 6.326, 11.949], [4.351, 6.326, 8.913], [2.448, 8.462, 8.064], [2.838, 4.144, 6.224], [7.627, 9.33, 5.366], [5.653, 1.527, 7.813], [5.21, 0.719, 9.12], [7.677, 0.293, 6.061], [6.146, 0.677, 6.494], [1.6, 2.175, 12.236], [4.779, 3.201, 16.121], [3.834, 6.31, 10.41], [3.008, 7.773, 12.442], [7.079, 5.138, 6.166], [8.51, 5.838, 18.132], [1.261, 4.443, 6.474], [1.621, 3.847, 10.518], [0.442, 7.311, 6.415], [4.4, 9.412, 10.89], [1.574, 8.473, 6.681], [0.241, 3.421, 5.673], [9.214, 2.897, 5.989], [8.013, 6.429, 10.014], [8.537, 1.519, 5.33], [8.112, 7.9, 5.996], [5.745, 7.101, 8.754], [7.882, 7.853, 7.617], [10.353, 6.924, 7.865], [0.6, -0.028, 11.13], [1.73, 5.223, 15.744], [0.096, 7.574, 9.364], [8.425, 5.327, 16.611], [8.298, 5.074, 10.871], [0.396, 6.203, 10.179], [7.291, 6.694, 8.606], [4.309, 4.074, 6.902], [4.727, 0.609, 15.153], [1.368, 3.996, 14.731], [3.362, 9.729, 8.412], [4.557, 2.524, 7.215], [8.149, 4.062, 5.605], [8.451, 0.153, 7.478], [8.473, 1.536, 8.347], [9.56, 8.712, 9.911], [3.956, 10.444, 9.716], [7.405, 5.312, 7.758], [1.482, 8.395, 9.344], [3.285, 7.091, 7.978], [7.002, 2.208, 8.417], [9.685, 7.836, 5.562], [3.801, 9.178, 12.394], [9.592, 10.193, 10.641], [0.826, 10.072, 18.748], [2.259, 5.312, 12.302], [9.45, 4.182, 10.141], [8.62, 0.023, 13.539], [1.905, 0.753, 11.603], [9.082, 0.965, 9.747], [8.694, 10.116, 11.97], [4.376, 4.826, 8.337], [2.346, 3.643, 12.047], [6.812, 4.31, 11.02], [2.751, 10.368, 12.695], [0.514, 4.63, 9.672], [0.984, 4.418, 8.093], [2.877, 0.966, 10.319], [2.621, 3.571, 13.831], [9.368, 2.627, 7.587], [9.062, 9.388, 14.558], [7.318, 6.586, 5.432], [1.026, 5.926, 5.836], [5.529, 4.662, 5.977], [1.572, 9.692, 20.595], [4.199, 6.086, 22.862], [6.686, 0.839, 24.622], [4.199, 9.585, 22.864], [6.88, 2.534, 20.493], [6.728, 6.086, 22.665], [1.481, 6.082, 22.686], [5.547, 4.376, 21.024], [6.685, 4.337, 24.619], [3.887, 0.832, 24.682], [8.421, 9.609, 18.798], [9.126, 7.833, 24.685], [1.441, 4.332, 24.642], [6.686, 7.842, 24.615], [9.455, 2.579, 22.87], [8.242, 2.534, 18.878], [7.13, 9.436, 20.454], [4.422, 7.779, 19.07], [5.602, 7.823, 20.98], [10.495, 4.472, 13.973], [3.019, 8.399, 17.635], [6.728, 9.593, 22.661], [2.738, 6.083, 24.265], [9.334, 1.438, 13.92], [1.529, 5.999, 20.588], [9.454, 0.801, 19.135], [10.573, 0.83, 23.165], [9.488, 2.109, 15.755], [7.979, 9.584, 24.25], [0.89, 5.454, 18.627], [1.482, 9.584, 22.684], [10.778, 2.556, 18.971], [3.401, 9.239, 20.092], [2.737, 2.581, 24.265], [8.075, 0.809, 20.675], [10.57, 4.33, 23.168], [8.161, 7.729, 20.666], [7.979, 6.083, 24.252], [2.738, 9.583, 24.266], [9.455, 9.581, 22.868], [6.552, 9.14, 15.914], [5.287, 2.611, 19.155], [6.73, 2.582, 22.662], [1.48, 2.564, 20.579], [2.679, 3.511, 17.784], [5.628, 0.852, 21.048], [7.978, 2.58, 24.251], [3.886, 7.833, 24.681], [5.317, 4.335, 23.146], [4.412, 4.464, 19.352], [6.994, 6.189, 20.597], [1.483, 2.577, 22.683], [4.201, 2.584, 22.866], [9.47, 4.17, 19.082], [4.358, 0.541, 19.439], [0.734, 7.83, 20.92], [5.316, 7.837, 23.144], [5.318, 0.835, 23.145], [3.582, 5.852, 17.767], [1.442, 7.834, 24.642], [9.125, 4.33, 24.683], [10.702, 4.356, 20.962], [10.571, 7.833, 23.167], [8.064, 4.413, 20.515], [10.717, 0.794, 20.993], [5.681, 9.481, 18.963], [1.442, 0.834, 24.642], [9.128, 0.829, 24.684], [9.347, 3.984, 16.708], [9.456, 6.082, 22.873], [3.885, 4.334, 24.68], [5.737, 6.086, 18.996], [2.766, 4.09, 20.441], [7.353, 2.31, 15.79], [2.16, 5.044, 17.432], [3.002, 1.624, 16.028], [6.228, 3.474, 15.442], [8.588, 5.556, 12.404], [1.718, -0.205, 15.924], [4.868, 5.757, 12.626], [9.455, 0.654, 16.987], [6.999, 0.333, 13.73], [6.899, 4.947, 16.11], [3.34, 6.495, 20.173], [9.622, 5.999, 13.779], [4.048, 3.446, 11.652], [5.479, 4.218, 12.181], [3.366, 0.772, 17.829], [4.981, 8.97, 13.468], [10.606, 7.131, 13.372], [1.588, 9.281, 17.246], [0.354, 8.208, 16.9], [0.968, 2.67, 15.59], [8.922, 6.383, 15.443], [8.765, 8.962, 16.623], [6.077, 3.545, 13.614], [2.761, 1.072, 20.588], [5.825, 9.975, 14.664]]}, "run_times": ["melt and quench of 2 cells with the learned potential PET-MAD, 64 runs (170 atoms): 2,615 to 6,395 s each on 4 vCPUs (AMD EPYC, Intel Xeon).", "r²SCAN relaxation, 128 runs (170 atoms): 99 to 728 s each on 16 vCPUs (AMD EPYC, Intel Xeon).", "HSE06 single point, 4 runs (170 atoms): 606 to 1,028 s each on 16 vCPUs (AMD EPYC, Intel Xeon)."]}